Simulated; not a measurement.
{"formula": "Ba4As", "space_group": "Cm", "property": "magnetic ground state among collinear orders", "method": {"name": "r²SCAN+rVV10", "program": "dft", "known_error": "On metals with no moment on V to Ni or in an f shell in our tests, it told rightly whether a magnet has a net moment or is an antiferromagnet in 4 of 7, gave moments to 7 of 18 that have no magnetic order, and made weak magnets' moments several times too large. Its competing phases and elements may have used any of our builds. Put on one zero, their energies agreed within 0.13 meV per atom in nine of ten, but about one magnetic run in fifty ended in another state."}, "notes": ["The moments are spins alone, and a site's is that within a sphere whose radius is about 0.4 of its atom's shortest bond.", "A label such as Ba2 counts that element's sites, in the structure's order.", "The polarisation is averaged over about 0.1 eV.", "The crystal's structure is within 0.1 Å of space group C2/m.", "This is the lowest state found from 13 collinear starts."], "caution": "Some of these results are doubtful; see the notes after them.", "structure": {"cell": {"a": 15.514, "b": 4.198, "c": 9.669, "beta": 127.54}, "sites": [["Ba", "2a", 0, 0, 0], ["Ba", "2a", 0.0562, 0, 0.5895], ["Ba", "2a", 0.2408, 0, 0.4749], ["Ba", "2a", 0.8154, 0, 0.1119], ["As", "2a", 0.5282, 0, 0.2951]], "relaxed_in": "r²SCAN+rVV10", "starting_structure": "a calculated one from the Alexandria database"}, "values": {"magnetic_order": "ferromagnetic", "kind_of_order_is_decided_in_this_method": false, "net_moment_μB_per_formula_unit": 0.87, "magnetisation_T": 0.04, "site_moments_μB": {"Ba2": 0.09, "Ba3": 0.08}, "spin_polarisation_at_fermi_level_percent": 20}, "ground_state": {"method": "r²SCAN+rVV10", "program": "dft", "energy_above_hull_meV_per_atom": 50}, "notes_on_the_results": {"notes": ["Its moments are too faint for the states to be ranked, so the kind of order isn't decided.", "The crystal's relaxation moved far from the starting structure.", "The crystal's relaxation began in space group I4/m with 5 atoms in the primitive cell, and didn't keep that symmetry.", "DFT often gives a metal weak moments that the real one lacks, so this one's may not be real."]}}